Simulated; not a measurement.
{"formula": "CaAg3In2", "space_group": "C2/m", "property": "plasma frequency and Fermi velocity", "method": {"name": "r²SCAN", "program": "The DFT code and BoltzTraP2 26.3.1", "known_error": "In our tests on 28 metals, its plasma frequencies missed the measured ones by 13% in the median and were mostly too high, most of all in the magnets Fe and FeSn, at 1.7 and 2.6 times the measured."}, "notes": ["BoltzTraP2 interpolated the bands from 5096 irreducible k-points. The sums over the Fermi surface are at 300 K, without spin–orbit coupling. The plasma frequency is Drude's, unscreened. All electrons are taken to have one mean free path λ, which isn't calculated. Correlations that make electrons heavier are left out."], "structure": {"cell": {"a": 17.484, "b": 4.681, "c": 6.607, "beta": 102.59}, "sites": [["Ca", "4i", 0.1172, 0, 0.1494], ["Ag", "4i", 0.0708, 0, 0.6481], ["Ag", "4i", 0.3031, 0, 0.0822], ["Ag", "4i", 0.3695, 0, 0.5063], ["In", "4i", 0.232, 0, 0.6605], ["In", "4i", 0.4827, 0, 0.2134]], "relaxed_in": "r²SCAN", "starting_structure": "a calculated one from the Alexandria database"}, "values": {"plasma_frequency_eV": 4.68, "rms_fermi_velocity_1e5_m_per_s": 7.31, "resistivity_times_mean_free_path_1e-16_ohm_m2": 17.6, "lowest_plasma_frequency_eV": 3.55, "highest_plasma_frequency_eV": 5.35, "resistivity_times_mean_free_path_along_best_axis_1e-16_ohm_m2": 13.4, "resistivity_times_mean_free_path_along_worst_axis_1e-16_ohm_m2": 29.3}, "ground_state": {"method": "r²SCAN", "program": "dft", "energy_above_hull_meV_per_atom": 34, "magnetic_order": "none"}, "notes_on_the_results": {"notes": ["The plasma frequency is 5.35 eV along b, 4.93 at 17° from [10−1] and 3.55 at 33° from [101], with a root mean square of 4.68. On their own k-mesh, these sums have 0.34 states per eV and atom at the Fermi level.", "The resistivity times λ is 13.4 × 10⁻¹⁶ Ω m² along b, 16.3 at 19° from [10−1] and 29.3 at 30° from [101], with a harmonic mean of 17.6."]}, "run_times": {"this_property": ["r²SCAN single point with band energies, 15 runs (12 atoms, 196 k-points): from 16 s (bands at 80 k-points) to 51 s (bands at 320 k-points) on 16 vCPUs (AMD EPYC), summing to 9.4 min.", "BoltzTraP2, band interpolation and Boltzmann transport, 4 runs (12 atoms, 8 bands): from 6 s (80 irreducible k-points) to 19 s (1,675 irreducible k-points) on 4 vCPUs (AMD EPYC), summing to 42 s.", "BoltzTraP2, band interpolation and Boltzmann transport (12 atoms, 8 bands, 5,096 irreducible k-points): 65 s on 32 vCPUs (AMD EPYC).", "Together these used 3.1 vCPU-hours."]}}